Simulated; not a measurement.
{"formula": "ZnInAlO4", "space_group": "Cmcm", "property": "point defect", "of": {"defect": "Zn vacancy"}, "method": {"name": "r²SCAN supercell at one k-point, searched from several starting structures in PBEsol, corrected for its size, and set against HSE06's band edges", "program": "VASP 6.6.1, with our DFT code for the band edges and the permittivity, and pydefect 0.10.1 for the correction", "known_error": "This sort of defect wasn't checked systematically, but donors' levels deeper than 0.1 eV were 0.4 eV from measured ones on average, and anion vacancies' 0.6 eV, and localised holes were up to 0.8 eV too deep; formation energies were 0.5 eV off for Schottky and Frenkel pairs, nearly all in halides, and a like calculation of neutral oxygen vacancies was 0.8 eV off."}, "notes": ["Charges from +2 to −2 were calculated, in a supercell of 84 atoms whose images lie 9.7 Å apart. There, at one mean-value k-point, away from Γ, VASP relaxed 29 defect structures with PBEsol, and then, with r²SCAN, the best at each charge that the defect held. A relaxation stops, often at its first step in the second functional, once it is predicted to gain under 4 meV more in the first or 8 meV in the second, and that gain is counted. One that runs out of steps may have up to 50 meV left. The size correction (after Kumagai and Oba) uses a static permittivity of 8.0 to 18.5 by axis.", "At a charge of 0 or above, the vacancy's holes can bond the anions around it in many ways. So further starting structures brought those anions together, or moved one towards the empty site. The most promising new structures, if any, were also relaxed in r²SCAN, and count where it finds them clearly lower. A still lower one isn't ruled out.", "The remaining notes are on the crystal's structure and ground state.", "The gap of an oxide of Zn, Cd, In or tetravalent Sn in r²SCAN is often half the real one."], "caution": "Some of these results are doubtful; see the notes after them.", "structure": {"cell": {"a": 5.771, "b": 8.797, "c": 6.348}, "sites": [["Zn", "4c", 0, 0.3353, 0.25], ["In", "4a", 0, 0, 0], ["Al", "4c", 0, 0.6494, 0.25], ["O", "8f", 0, 0.2409, 0.5213], ["O", "8g", 0.2355, 0.5143, 0.25]], "relaxed_in": "r²SCAN", "starting_structure": "a calculated one from the Alexandria database"}, "values": {"host_band_gap_eV": 3.33, "stable_charges": [0, -1, -2], "transition_levels": [{"charges": "0/-1", "above_valence_band_eV": null, "below_conduction_band_eV": null}, {"charges": "-1/-2", "above_valence_band_eV": 1.93, "below_conduction_band_eV": 1.4, "kind": "hole localised at the defect"}], "formation_energy_with_fermi_level_at_valence_band_top_eV": {"+2": 3.69, "+1": 4.05, "0": 3.59, "-1": 4.58, "-2": 6.52}, "formation_energy_with_fermi_level_in_mid_gap_eV": 2.92, "growth_for_these_energies": {"favours_the_defect": "most", "chemical_potentials_from_elements_at_0_K_eV": {"Zn": -2.17}, "in_equilibrium_with": ["the phases into which the crystal would decompose, in its place", "O₂ gas at 1000 K and 1 bar", "solid ZnO from the Materials Project"]}, "opposite_growth": {"chemical_potentials_from_elements_at_0_K_eV": {"Zn": -0.21}, "in_equilibrium_with": ["the phases into which the crystal would decompose, in its place", "solid In₂O₃ from the Materials Project", "solid ZnO from the Materials Project", "solid InO from Alexandria"], "adds_to_formation_energy_eV": 1.97}, "unpaired_electrons": {"0": 2, "-1": 1, "-2": 0}, "capture_of_a_carrier": {"charge_before": -1, "captures": "electron", "zero_phonon_line_eV": 1.4, "relaxation_energy_eV": 1.09, "mean_phonon_energy_meV": 61, "huang_rhys_factor": 17.8, "classical_barrier_to_nonradiative_capture_eV": 0.02, "emission_peak_if_radiative_eV": null, "emission_width_at_300_K_eV": null}}, "ground_state": {"method": "r²SCAN", "program": "our DFT code", "energy_above_hull_meV_per_atom": 92, "magnetic_order": "none"}, "notes_on_the_results": {"notes": ["Aligned by the mean electrostatic potential, HSE06's valence-band top lies 0.87 eV below r²SCAN's, and its conduction-band bottom 0.22 eV above r²SCAN's, whose gap is 2.24 eV with the supercell's settings. Unless it is said below, a deep level stays put while those edges move, so its depth changes by that edge's shift.", "The level (0/−1) isn't settled, since if the localised hole comes out too deep, it comes out too near the valence band. The crossing (0/−2) doesn't depend on that, and lies 1.46 eV above the valence-band top. At the level (−1/−2) the hole is localised on a single O (one with 1 Al and 1 In neighbours). Its energy is taken from the orbital that it empties, in the distorted cell with that orbital filled, since r²SCAN would spread it out, and moves with the valence-band top from r²SCAN to HSE06. No positive state was found to be stable in the gap (though the crossing (+2/0) lies only 0.05 eV inside the valence band).", "At a charge of −2, its 4 nearest O (at first 1.91 to 2.08 Å away) move about 0.2 Å outwards. At a charge of 0, with two unpaired electrons and 68% of the atoms' spin on two O, its 4 nearest O (at first 1.91 to 2.08 Å away) move by up to 0.2 Å outwards. At a charge of −1 the defect has the localised hole. 78% of its orbital is on one O, with 15% in all on two more O nearby. The first O's bond to Al, of 1.69 Å, lengthens by 0.09 Å, and its bond to In, of 2.01 Å, lengthens by 0.15 Å. Farther out, two O at 2.96 Å move most, by 0.21 Å inwards.", "These energies put the crystal 92 meV per atom above its competing phases of other formulas, so it is taken as level with them, which narrows the chemical potentials' range or fixes them.", "At a charge of −1 the defect can capture an electron from the conduction-band bottom, which frees 1.40 eV. The atoms then move, by 2.4 amu^½ Å in mass-weighted distance, and give 1.09 eV to phonons, so the emission peaks at 0.32 eV. Of that relaxation, 0.35 eV is the correction for the cell's size, mostly for the ions' polarisation beyond it. The motion and its forces are only those within the cell. By the forces that set off that motion, the phonons' mean energy is 61 meV, and so the Huang–Rhys factor is 18. That makes the band 0.60 eV wide at half its height in the cold, and 0.67 eV at 300 K. The two states' parabolas cross 0.02 eV up, which is the classical barrier to capture without light. Any error in HSE06's gap passes into these energies. Stiff modes rule the phonons' mean energy, so the Huang–Rhys factor is a lower bound. By these energies so much of what the capture frees goes to phonons that it would hardly give light, so its peak and width are only for information. In our tests in GaN, this method's emission peaks were 0.15 to 0.9 eV too low.", "By this method a hole also traps itself in the perfect crystal, by 0.55 eV, so no more than the rest of its depth binds it to the defect.", "These numbers aren't settled, and are only for information. Counted from the valence-band top, the runs put the level (0/−1) at 0.99 eV.", "O₂ is taken as no richer than at 1000 K and 1 bar, and all else is at 0 K. With the Fermi level less than 0.08 eV below the conduction-band bottom its energy is below zero, so it would form until it had pushed the Fermi level back. No growth is in equilibrium with so unstable a crystal. Its own atoms' chemical potentials are on average 0.09 eV higher than those that are used, and one element's may be many times that, which would shift the formation energies, but not the levels.", "Each charge's spin was chosen at a k-point that splits degenerate levels, and in PBEsol unless another came close there, so a higher one may be the true one. HSE06 often makes so wide a gap too narrow, by a few tenths of an eV or, in the widest, by over 2 eV, so levels may lie further from one edge or both than is given, and one just inside the true gap may be missed. The edges' error also passes into the formation energies of charged states, and of those with a shallow or localised carrier."]}, "run_times": {"this_property": ["Our DFT code, r²SCAN single point (14 atoms, 60 k-points): 17 s on 4 vCPUs (Intel Xeon).", "Our DFT code, HSE06 single point (14 atoms, 64 k-points): 25 s on 16 vCPUs (AMD EPYC).", "Our DFT code, r²SCAN single point with band energies (14 atoms, 180 k-points, bands at 4 k-points): 10 s on 4 vCPUs (Intel Xeon 6975P-C).", "Our DFT code, r²SCAN DFPT Γ-point phonons, permittivity and Born charges with their ground state (14 atoms, 90 k-points, further k-points of its own for the field's response): 3.3 min on 4 vCPUs (Intel Xeon Platinum 8375C).", "pydefect, finite-size charge corrections, 32 runs: 2 to 7 s each on 4 vCPUs, summing to 95 s.", "Its runs, timed or not, include those on the perfect crystal, and any on an element, but not those behind its hull of competing phases."]}}